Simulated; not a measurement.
{"formula": "Sc2InAl2", "space_group": "P4/mbm", "property": "orbital make-up of the electronic states", "method": {"name": "r²SCAN, with Löwdin's projections of the states", "program": "our DFT code", "known_error": "In our tests on 61 crystals, our DFT code and VASP agreed within 0.05 eV on a centre and 1 point on a share nine times in ten, but another choice of orbitals often changes a share by 10 to 60% of itself, and typically moves a centre by 0.1 eV, or by 0.3 for an early metal's d and 0.7 for a metal's p."}, "notes": ["Our DFT code projects the states on free atoms' orbitals, made orthogonal by Löwdin's method, and our own script averages over energy, so counts and shares are approximate.", "A shell's centre is the mean energy of the middle 80% of its filled states, over all its element's atoms, and its marks are the means around their 10% and 90% points. Its count includes its share of the bonds, so a formally empty shell has one too.", "Energies are from the Fermi level, and states are counted down to −17 eV. A shell may have gaps between its marks, so its centre is a mean and needn't be a level. Weight in a distant band can pull a mark far out, and the centre too.", "Densities of states are of both spins, and are converged to about 5%, except beside narrow peaks and in dips. Those at the Fermi level are averaged over about 0.1 eV, so beside a steep edge they take in its tail.", "The rest of the states lies in shells that aren't named, such as most elements' outer s, or in no orbital, as between the atoms. Most metals' empty p shells aren't projected on, so their neighbours' counts and shares take in part of that weight.", "The d shell of Sc is wide enough to take in part of the neighbours' states, so its weight in the filled states and at the Fermi level can be too high.", "These states are calculated without spin–orbit coupling, which would split In 5p."], "caution": "The crystal's structure or ground state is in some doubt; see the notes after the results.", "structure": {"cell": {"a": 7.61, "c": 3.491}, "sites": [["Sc", "4g", 0.1774, 0.6774, 0], ["In", "2b", 0, 0, 0.5], ["Al", "4h", 0.3813, 0.8813, 0.5]], "relaxed_in": "r²SCAN", "starting_structure": "a calculated one from the Alexandria database"}, "values": {"filled_shells": {"Sc 3d": {"electrons_per_atom": 2.0, "centre_eV": -1.55, "lower_mark_eV": -4.8, "upper_mark_eV": -0.3}, "In 5s": {"electrons_per_atom": 1.1, "centre_eV": -5.98, "lower_mark_eV": -8.1, "upper_mark_eV": -2.4}, "In 5p": {"electrons_per_atom": 2.2, "centre_eV": -2.94, "lower_mark_eV": -6.4, "upper_mark_eV": -0.9}, "Al 3p": {"electrons_per_atom": 2.4, "centre_eV": -2.65, "lower_mark_eV": -6.4, "upper_mark_eV": -0.6}}, "states_at_the_fermi_level_per_eV_per_atom": 0.31, "mean_states_per_eV_per_atom_in_ranges_from_the_fermi_level": {"−1.5 to 0 eV": 0.61, "−0.3 to 0 eV": 0.48, "0 to 0.3 eV": 0.23, "0 to 1.5 eV": 0.72}, "shares_at_the_fermi_level_percent": {"Sc 3d": 61, "Al 3p": 25, "In 5p": 7, "In 5s": 1, "the rest": 6}, "states_at_the_fermi_level_per_eV_per_atom_of_its_element": {"Sc 3d": 0.47, "In 5s": 0.018, "In 5p": 0.11, "Al 3p": 0.2}}, "ground_state": {"method": "r²SCAN", "program": "our DFT code", "energy_above_hull_meV_per_atom": 110, "magnetic_order": "none"}, "notes_on_the_results": {"notes": ["Within 1.5 eV of the Fermi level the density of states, per eV and atom and averaged over about 0.1 eV, is highest (1.32) at +1.30 eV. Within 1.5 eV of the Fermi level it is lowest (0.21) at +0.25 eV.", "The remaining notes are on the crystal's structure and ground state.", "Started from a learned potential's guess instead, DFT relaxes the crystal into another form, with space group P4/mbm and 20.62 Å³ per atom, which is 23 meV per atom lower.", "Another structure of this formula, one from Alexandria in space group Cmmm, lies 95 meV per atom below the crystal."]}, "run_times": {"this_property": ["Our DFT code, r²SCAN single point with density of states (10 atoms, 250 k-points, 1,539-point k-mesh for the density of states): 23 s on 16 vCPUs (Intel Xeon)."]}}